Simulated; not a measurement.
{"material": "amorphous SiO₂/largely crystalline HfO₂ with an oxide layer of 75% Ag and 25% Ti", "family": "dipole layers between amorphous silica and largely crystalline hafnia", "design": {"dopant": "Ag", "codopant": "Ti", "share": 25}, "added_cations_1e14_per_cm2": {"Ag": 5.44, "Ti": 1.81}, "method": "Learned potentials made this structure. NEP89 quenched the two films, and PET-MAD relaxed them, and then, with every mass set to 25 u, melted the middle of the stack at 5000 K, held it at 3200 K for 4.5 ps, cooled it to 1400 K in 9 ps and then to 100 K, and relaxed it. r²SCAN at 500 eV (PAW, Γ point, dipole correction) then relaxed it for up to 12 steps, towards 0.12 eV/Å. Atoms tagged 0 stayed where the potentials put them, and those tagged 2 moved as one body. The undoped stacks' and crystalline oxides' values were calculated beforehand in the DFT code, with the same PAW files. A threshold shift is the vacuum step of a blank, which is the same stack with a layer of HfO₂, less this stack's.", "check_against_measurements": "This method missed its check: for six elements, differences between mean shifts were 0.32 V off, where 0.25 was allowed and predicting no change gives 0.44. That supports a large change's direction, and not its size. The other quantities are unchecked. No measured shift was compared for Ag. Measured with Ti alone, in other stacks: about +0.25 V for 1 nm of its oxide (Maeng et al., Applied Physics Letters 96, 082905, 2010).", "limits": "There is no silicon channel, gate metal or fixed charge, and the layer was put at the interface by hand. The potentials have no explicit long-range electrostatics. PET-MAD's energies favour large dipoles more than r²SCAN's do, so it probably exaggerates differences between layers. The slab's free faces can set its gap. The melt's height is fixed by an assumed volume for each oxide, which the added thickness mostly repeats.", "note": "This is one small glass. Its step scatters from glass to glass by 0.6 to 1.2 V, depending on the layer, so only the mean of many is a prediction. A state's shares are as the DFT code divides it among the atoms, and another division would give other shares.", "zero_of_the_shifts": "The blank only adds HfO₂ to HfO₂, which should shift nothing, yet its vacuum step lies 0.26 ± 0.05 V from that of the stack with no layer, for an unknown cause. So the zero of these shifts is unsure by about that much, and those from the blank were mostly more negative than the measured ones.", "threshold_shift_of_all_cells_V": {"mean": -0.882, "standard_error": 0.079, "cells": 122, "mean_from_the_stack_with_no_layer": -0.603}, "r2SCAN": {"vacuum_step_hafnia_less_silica_eV": -1.667, "slab_gap_eV": 2.131, "highest_filled_state_shares": {"O": 0.36, "Si": 0.0, "Hf": 0.01, "Ag": 0.63, "Ti": 0.0}, "lowest_empty_state_shares": {"O": 0.34, "Si": 0.01, "Hf": 0.02, "Ag": 0.6, "Ti": 0.03}, "threshold_shift_V": 0.919, "largest_force_left_eV_per_angstrom": 0.063, "dopants": {"Ag": {"effective_coordination_number": 2.49, "oxygen_bond_angstrom": 2.255, "share_of_its_oxygens_on_Si": 0.45, "share_of_its_oxygens_on_Hf": 0.55}, "Ti": {"effective_coordination_number": 3.91, "oxygen_bond_angstrom": 1.825, "share_of_its_oxygens_on_Si": 0.38, "share_of_its_oxygens_on_Hf": 0.62}}, "Si_O_Si_bridges": 45, "oxygens_on_one_Si": 7, "O_O_bonds": 0}, "structure_from_the_learned_potentials": {"cell_angstrom": [10.5, 10.5, 29.0], "elements": "O Si Si O Si Si O O O O O O O O Si Si O Si O O Si O Si O O O O O O O O O Si Si Si Si O Si O O O O O O O O O Si Si Si O O Si O Si Si Si O O Si O Si O O O O O O O O Si O O O O Hf O Hf Hf O O Hf O O Hf O O O O O O O O O Hf O O O O Hf Hf O Hf Hf Hf O O Hf O Hf O O Hf Hf Hf O Hf O Hf Hf O Hf O O O O O O O O O O O O Hf O O Hf O O Hf Hf O O Ag O O Ag Ag Ag Ti Ag O Ti O O Ag O O", "tags": "001111010100100111101010100001111000001110011111100001000101111000001001212112212111211222221112121212211222212222211212111111122121111222211212111111111111111", "positions_angstrom": [[3.792, 8.636, 7.877], [7.759, 6.128, 6.144], [9.72, 1.292, 9.723], [5.536, 9.294, 12.472], [10.468, 8.781, 9.151], [2.124, 9.401, 11.222], [2.529, 9.743, 5.948], [4.116, 5.202, 10.085], [0.84, 8.974, 7.751], [9.606, 7.394, 9.196], [9.82, 1.981, 8.279], [0.315, 0.647, 6.259], [1.035, 8.6, 10.364], [5.934, 2.507, 5.853], [5.158, 8.145, 8.618], [2.718, 8.321, 15.906], [8.589, 2.116, 10.525], [3.19, 1.139, 9.296], [5.779, 9.164, 17.819], [5.305, 6.587, 8.236], [0.929, 1.326, 12.232], [7.894, 6.068, 7.755], [5.018, 5.168, 11.432], [7.062, 10.428, 5.808], [6.369, 2.985, 9.982], [6.581, 5.103, 5.696], [7.075, 1.338, 8.005], [5.059, 8.904, 5.57], [7.426, 7.683, 5.735], [5.086, 8.25, 10.2], [3.094, 8.36, 11.963], [4.647, 1.337, 12.332], [7.714, 3.718, 10.669], [0.003, 4.905, 6.282], [1.467, 10.311, 7.032], [2.9, 5.617, 6.077], [6.392, 8.9, 7.875], [5.436, 4.038, 6.161], [4.343, 3.927, 12.294], [4.916, 6.59, 12.26], [6.193, 0.387, 10.409], [0.161, 3.307, 6.129], [8.515, 2.015, 5.956], [6.607, 5.075, 11.176], [0.574, 1.474, 10.645], [1.352, 10.235, 12.404], [3.197, 2.438, 10.303], [5.893, 0.328, 12.004], [6.099, 1.546, 9.264], [7.073, 1.446, 6.387], [10.377, 5.223, 7.881], [4.625, 1.343, 8.585], [3.629, 8.592, 6.241], [8.728, 4.772, 9.864], [6.535, 8.962, 6.236], [9.963, 1.967, 6.659], [4.356, 5.309, 8.5], [10.165, 1.565, 13.177], [9.2, 5.596, 5.561], [3.607, 2.506, 11.885], [3.048, 10.369, 10.312], [4.675, 8.116, 11.756], [9.598, 10.147, 9.47], [1.372, 5.433, 5.609], [4.016, 4.548, 5.49], [2.956, 5.472, 7.702], [5.168, 4.098, 7.776], [2.117, 0.875, 8.106], [2.189, 2.269, 12.646], [3.246, 7.139, 5.669], [9.157, 5.873, 8.734], [7.199, 0.79, 12.815], [4.173, 7.489, 23.51], [7.215, 3.914, 17.071], [0.675, 10.303, 23.466], [2.222, 1.116, 19.404], [4.125, 8.279, 19.951], [0.675, 3.683, 21.976], [4.175, 8.935, 21.988], [8.117, 3.656, 12.301], [5.927, 5.098, 21.494], [2.431, 7.332, 19.46], [7.683, 8.713, 19.938], [1.269, 9.032, 15.73], [4.174, 3.682, 21.978], [2.236, 10.34, 17.969], [2.437, 5.476, 18.759], [5.927, 10.348, 21.504], [0.674, 5.049, 23.45], [7.672, 10.302, 23.465], [7.677, 5.05, 23.451], [2.425, 5.097, 21.495], [7.505, 6.357, 19.135], [5.812, 1.661, 17.554], [0.298, 9.96, 17.347], [7.672, 2.245, 23.506], [1.497, 4.802, 16.406], [7.672, 7.49, 23.509], [8.001, 2.657, 14.834], [5.924, 6.345, 23.08], [5.973, 7.844, 19.181], [4.173, 2.243, 23.509], [0.675, 8.937, 21.991], [9.392, 1.995, 19.578], [6.463, 4.698, 18.685], [2.425, 2.568, 21.693], [9.425, 7.822, 21.699], [7.674, 8.936, 21.989], [9.423, 10.349, 21.509], [3.256, 5.713, 16.856], [5.924, 7.822, 21.698], [2.424, 10.349, 21.506], [9.424, 6.344, 23.081], [9.423, 1.101, 23.09], [2.424, 6.344, 23.08], [7.833, 1.004, 18.775], [9.3, 7.443, 19.345], [0.674, 2.245, 23.505], [6.003, 1.611, 19.626], [5.924, 1.098, 23.087], [7.0, 0.218, 15.708], [5.202, 10.408, 16.417], [0.718, 8.243, 19.889], [4.984, 3.394, 19.257], [0.657, 3.126, 19.947], [3.878, 1.438, 16.006], [9.621, 0.677, 16.409], [9.424, 2.57, 21.695], [4.178, 10.301, 23.462], [4.398, 4.153, 16.32], [4.176, 5.048, 23.451], [9.551, 8.47, 17.715], [10.206, 5.803, 18.687], [4.189, 0.9, 19.638], [7.988, 1.791, 16.719], [9.425, 5.097, 21.493], [5.923, 2.569, 21.694], [7.673, 3.684, 21.976], [2.425, 7.823, 21.698], [5.095, 6.192, 18.168], [0.727, 4.23, 18.183], [2.424, 1.1, 23.088], [2.429, 2.677, 18.111], [0.674, 7.489, 23.51], [5.921, 3.728, 14.66], [7.588, 3.311, 19.912], [3.979, 9.188, 15.466], [7.705, 6.004, 12.976], [0.099, 6.066, 15.362], [10.422, 8.735, 13.936], [8.412, 2.1, 13.177], [7.971, 8.842, 15.327], [2.897, 6.849, 15.234], [4.103, 2.618, 17.271], [2.747, 7.757, 17.508], [8.807, 7.007, 14.553], [7.947, 5.481, 15.836], [9.61, 2.941, 17.836], [0.189, 0.547, 19.18]]}, "structure_after_r2SCAN": {"cell_angstrom": [10.5, 10.5, 29.0], "elements": "O Si Si O Si Si O O O O O O O O Si Si O Si O O Si O Si O O O O O O O O O Si Si Si Si O Si O O O O O O O O O Si Si Si O O Si O Si Si Si O O Si O Si O O O O O O O O Si O O O O Hf O Hf Hf O O Hf O O Hf O O O O O O O O O Hf O O O O Hf Hf O Hf Hf Hf O O Hf O Hf O O Hf Hf Hf O Hf O Hf Hf O Hf O O O O O O O O O O O O Hf O O Hf O O Hf Hf O O Ag O O Ag Ag Ag Ti Ag O Ti O O Ag O O", "tags": "001111010100100111101010100001111000001110011111100001000101111000001001212112212111211222221112121212211222212222211212111111122121111222211212111111111111111", "positions_angstrom": [[3.792, 8.636, 7.877], [7.759, 6.128, 6.144], [9.716, 1.288, 9.72], [5.52, 9.292, 12.465], [10.465, 8.783, 9.147], [2.126, 9.404, 11.212], [2.529, 9.743, 5.948], [4.103, 5.198, 10.08], [0.84, 8.974, 7.751], [9.605, 7.396, 9.192], [9.82, 1.981, 8.279], [0.315, 0.647, 6.259], [1.026, 8.61, 10.362], [5.934, 2.507, 5.853], [5.158, 8.145, 8.618], [2.534, 8.393, 15.797], [8.579, 2.107, 10.515], [3.191, 1.135, 9.293], [5.556, 9.274, 17.753], [5.305, 6.587, 8.236], [0.929, 1.332, 12.23], [7.894, 6.068, 7.755], [5.004, 5.166, 11.425], [7.062, 10.428, 5.808], [6.366, 2.974, 9.979], [6.581, 5.103, 5.696], [7.075, 1.338, 8.005], [5.059, 8.904, 5.57], [7.426, 7.683, 5.735], [5.09, 8.241, 10.199], [3.084, 8.348, 11.942], [4.642, 1.328, 12.298], [7.713, 3.713, 10.65], [0.003, 4.905, 6.282], [1.467, 10.311, 7.032], [2.9, 5.617, 6.077], [6.392, 8.9, 7.875], [5.436, 4.038, 6.161], [4.338, 3.921, 12.283], [4.901, 6.582, 12.255], [6.191, 0.365, 10.387], [0.161, 3.307, 6.129], [8.515, 2.015, 5.956], [6.59, 5.064, 11.157], [0.565, 1.473, 10.644], [1.363, 10.246, 12.392], [3.184, 2.436, 10.292], [5.888, 0.316, 11.98], [6.098, 1.536, 9.26], [7.073, 1.446, 6.387], [10.377, 5.223, 7.881], [4.625, 1.343, 8.585], [3.629, 8.592, 6.241], [8.724, 4.774, 9.857], [6.535, 8.962, 6.236], [9.963, 1.967, 6.659], [4.356, 5.309, 8.5], [10.162, 1.564, 13.173], [9.2, 5.596, 5.561], [3.602, 2.503, 11.871], [3.057, 10.359, 10.299], [4.665, 8.108, 11.75], [9.592, 10.146, 9.464], [1.372, 5.433, 5.609], [4.016, 4.548, 5.49], [2.956, 5.472, 7.702], [5.168, 4.098, 7.776], [2.117, 0.875, 8.106], [2.186, 2.279, 12.638], [3.246, 7.139, 5.669], [9.157, 5.873, 8.734], [7.199, 0.786, 12.775], [3.958, 7.582, 23.374], [7.072, 4.005, 16.92], [0.46, 10.396, 23.329], [2.03, 1.169, 19.29], [3.908, 8.297, 19.826], [0.46, 3.776, 21.839], [3.96, 9.028, 21.852], [8.135, 3.671, 12.268], [5.712, 5.191, 21.358], [2.205, 7.378, 19.332], [7.475, 8.773, 19.81], [1.083, 9.098, 15.637], [3.959, 3.775, 21.841], [2.057, 10.376, 17.886], [2.293, 5.526, 18.616], [5.712, 10.441, 21.368], [0.459, 5.141, 23.314], [7.458, 10.395, 23.328], [7.462, 5.142, 23.314], [2.21, 5.19, 21.358], [7.324, 6.416, 18.994], [5.635, 1.738, 17.418], [0.106, 9.997, 17.274], [7.457, 2.338, 23.37], [1.371, 4.828, 16.268], [7.457, 7.582, 23.373], [7.925, 2.694, 14.749], [5.709, 6.437, 22.944], [5.767, 7.908, 19.06], [3.958, 2.336, 23.372], [0.46, 9.029, 21.854], [9.204, 2.097, 19.455], [6.277, 4.773, 18.517], [2.21, 2.661, 21.557], [9.21, 7.915, 21.562], [7.46, 9.028, 21.853], [9.208, 10.441, 21.372], [3.105, 5.784, 16.718], [5.709, 7.914, 21.561], [2.209, 10.442, 21.37], [9.209, 6.436, 22.944], [9.208, 1.194, 22.953], [2.209, 6.437, 22.944], [7.648, 1.086, 18.677], [9.102, 7.504, 19.225], [0.46, 2.338, 23.369], [5.805, 1.695, 19.488], [5.709, 1.19, 22.951], [6.849, 0.26, 15.604], [5.042, 10.483, 16.301], [0.512, 8.354, 19.748], [4.8, 3.48, 19.118], [0.448, 3.243, 19.824], [3.692, 1.486, 15.893], [9.461, 0.714, 16.315], [9.209, 2.662, 21.559], [3.964, 10.394, 23.326], [4.248, 4.209, 16.207], [3.961, 5.141, 23.314], [9.331, 8.513, 17.587], [10.093, 5.897, 18.578], [3.999, 0.98, 19.508], [7.842, 1.842, 16.611], [9.21, 5.19, 21.357], [5.708, 2.662, 21.558], [7.458, 3.777, 21.84], [2.21, 7.916, 21.562], [4.931, 6.277, 17.99], [0.57, 4.296, 18.039], [2.209, 1.192, 22.952], [2.237, 2.729, 18.003], [0.46, 7.582, 23.373], [5.88, 3.872, 14.596], [7.394, 3.404, 19.773], [3.81, 9.251, 15.38], [7.69, 6.006, 12.914], [0.028, 6.127, 15.212], [10.299, 8.84, 13.788], [8.404, 2.108, 13.133], [7.833, 8.91, 15.173], [2.726, 6.93, 15.105], [3.905, 2.681, 17.142], [2.546, 7.81, 17.388], [8.74, 7.098, 14.44], [7.876, 5.608, 15.766], [9.444, 3.006, 17.693], [-0.005, 0.634, 19.072]]}, "run_times": ["melt and quench of 2 cells with the learned potential PET-MAD, 64 runs (159 atoms): 2,038 to 5,096 s each on 4 vCPUs (AMD EPYC, Intel Xeon).", "r²SCAN relaxation, 122 runs (159 atoms): 91 to 1,051 s each on 16 vCPUs (AMD EPYC, Intel Xeon).", "HSE06 single point, 4 runs (159 atoms): 439 to 852 s each on 16 vCPUs (AMD EPYC, Intel Xeon)."]}